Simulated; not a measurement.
{"reaction": "SnMe(NMe2)3 + H2O → SnMe(NMe2)2(OH) + HNMe2", "what": "Exchange of NMe2 in tris(dimethylamido)(methyl)tin with H2O, in the gas", "ligands": {"Me": "methyl", "NMe2": "dimethylamido", "OH": "hydroxo"}, "about": "Each species is calculated as one uncharged molecule in vacuum, in its lowest form found, whatever its form in a real solid, liquid or vapour. Molecules are chosen to fill series, and some have never been made.", "series": ["Exchange of NMe2 in Sn(NMe2)3Z with H2O, in the gas", "Exchange of NMe2 in SnMe(NMe2)3 with a co-reactant, in the gas"], "method": {"program": "The DFT code, in Gaussian basis sets, with all electrons and scalar relativity (X2C).", "structures": "Shapes, conformers and spins were searched with the learned potential OrbMol-v2. The lowest few of each spin were then relaxed in PBE0-D3(BJ), which also gave the harmonic vibrations. That used x2c-TZVPPall on C and H, and the energies' basis on other atoms.", "energies": "Single points on those structures, each with a search for lower electronic states, in x2c-TZVPPall (quadruple zeta from K on) with added diffuse functions, and with no counterpoise correction. Open shells are unrestricted, and so is a singlet where that lowers it. Each species has the spin that is lowest in ωB97M-V, which is the main method. ωB97M(2) is a double hybrid.", "CCSD(T)": "On restricted Hartree–Fock orbitals, in x2c-TZVPPall, plus MP2's change on going to x2c-QZVPPall with added diffuse functions. Hf to Hg instead have cc-pwCVTZ-PP and cc-pwCVQZ-PP, with core potentials. The valence is correlated, with any shells just under it, and the rest is frozen. It isn't extrapolated to a complete basis.", "thermal_terms": "An ideal gas at 1 bar, of rigid rotors with PBE0-D3(BJ)'s unscaled harmonic vibrations. The entropy of modes under about 100 cm⁻¹ is damped by Grimme's formula. Only one conformer counts, so entropies and free energies of floppy molecules are rough. All the methods share these terms, and the spin–orbit shift.", "charges_and_bond_orders": "Intrinsic charges and spin populations come from the DFT code's own form of intrinsic atomic orbitals, and bond orders are Wiberg–Mayer indices in similar orbitals.", "spin_orbit_coupling": "Its shift is that of self-consistent two-component PBE0, in a triple-zeta basis with spin–orbit core potentials on heavy atoms. A light degenerate radical has its first-order lowering instead, and a free F, Cl or Br atom has its hydride's shift plus that lowering (an atom's from the DFT code's built-in PBE atom)."}, "check_against_measurements": "This reaction counts as unchecked, as the check had too few cases like it. On 30 measured exchange enthalpies (nearly all the mean, per ligand, of replacing all of a centre's halides, methyls or hydrides with HF or water), ωB97M-V is off by a mean of 5 kJ/mol (11%), and passes the marks that were set beforehand.", "check_of_the_search": "Of 139 random reactions that were searched again, with 2.5 times the effort and other random starts, 0 of 263 species and 2 of 32 saddles came out over 4 kJ/mol lower. The largest fall in a barrier was 41 kJ/mol (13%). The reaction enthalpies moved by a mean of 0.1 kJ/mol (0.04%). That leaves out 1 whose repeat hadn't ended.", "products_less_reactants": {"enthalpy_at_298_K_kJ_per_mol": {"ωB97M-V": -27.7, "PBE0-D3(BJ)": -26.0, "r²SCAN-D4": -32.4, "ωB97M(2)": -27.9, "CCSD(T)": -23.6}, "agreement": "The 5 values agree on its sign. They span 9 kJ/mol, or 32% of ωB97M-V's.", "its_parts_kJ_per_mol": {"ωB97M-V electronic energy": -31.3, "spin–orbit shift": 0.1, "PBE0-D3(BJ) zero-point energy": 7.4, "heating to 298 K": -3.9}, "PBE0-D3(BJ)_entropy_at_298_K_J_per_mol_K": 34, "ωB97M-V_Gibbs_energy_at_1_bar_kJ_per_mol": {"298 K": -38, "500 K": -46, "700 K": -53}, "D3(BJ)_dispersion's_part_of_PBE0's_value_kJ_per_mol": 12.8}, "barrier": {"path": "One step, in the reactant's spin, in which one molecule of the co-reactant binds to the centre, and passes a hydrogen to the leaving ligand's donor atom. No other mechanism was searched, and one may be faster. Any complex of the two reactants isn't calculated here. Where a Lewis acid meets a base such as NH3 or H2O, the barrier from their complex can be higher by 100 kJ/mol or more.", "search": "It's the lowest found in 32 tries with the learned potential OrbMol-v2, refined in PBE0-D3(BJ). Only the potential's own saddle, which lies close by, was followed downhill to both sides.", "check_against_measurements": "This kind of step is unchecked, as the check had no such case. A check on 9 measured activation energies (of β-hydride elimination from alkyls of B, Al and Ga, and of the decay of SiH4, Si2H6 and GeH4) missed its marks, as only 5 gave a saddle in PBE0. With ωB97M-V added for such saddles, 9 of the same cases give one, and ωB97M-V is off by a mean of 10 kJ/mol (6.3%), and most on Si2H6, whose saddle lies under its products. Its changes between like molecules are 83% off, and too few are clear for a verdict.", "from_the_separate_reactants_to_the_saddle_without_tunnelling": {"enthalpy_at_298_K_kJ_per_mol": {"ωB97M-V": 0.1, "PBE0-D3(BJ)": -5.0, "r²SCAN-D4": -15.6, "ωB97M(2)": 1.9, "CCSD(T)": 3.4}, "agreement": "The 5 values leave its sign open, as at least one is within 4 kJ/mol of zero. They span 19 kJ/mol.", "its_parts_kJ_per_mol": {"ωB97M-V electronic energy": 5.0, "spin–orbit shift": 0.1, "PBE0-D3(BJ) zero-point energy": 0.9, "heating to 298 K": -5.9}, "PBE0-D3(BJ)_entropy_at_298_K_J_per_mol_K": -160, "ωB97M-V_Gibbs_energy_at_1_bar_kJ_per_mol": {"298 K": 48, "500 K": 79, "700 K": 110}, "D3(BJ)_dispersion's_part_of_PBE0's_value_kJ_per_mol": -13.5}, "saddle_in_PBE0-D3(BJ)": {"imaginary_wavenumber_cm⁻¹": 968, "breaking": [{"bond": "O–H", "length_Å": 1.222, "order": 0.41}, {"bond": "Sn–N", "length_Å": 2.169, "order": 0.54}], "forming": [{"bond": "N–H", "length_Å": 1.264, "order": 0.45}, {"bond": "Sn–O", "length_Å": 2.395, "order": 0.24}], "moving_hydrogen's_intrinsic_charge_e": 0.33, "centre's_intrinsic_charge_e": 1.44, "atoms_Å": "Sn 0.000 0.000 0.000; C -1.884 -0.974 -0.189; H -2.423 -0.577 -1.049; H -2.457 -0.761 0.710; H -1.742 -2.046 -0.313; C 2.599 -0.881 -1.364; N 1.182 -1.094 -1.268; C 0.645 -1.748 -2.427; H 2.885 -0.278 -2.243; H 2.972 -0.372 -0.472; H 3.141 -1.835 -1.451; H -0.433 -1.894 -2.334; H 1.095 -2.742 -2.571; H 0.821 -1.186 -3.361; C 1.506 2.553 -0.823; N 0.182 1.964 -0.902; C -0.388 2.076 -2.230; H 1.909 2.442 0.185; H 1.465 3.621 -1.066; H 2.204 2.075 -1.517; H -1.415 1.707 -2.229; H -0.407 3.122 -2.555; H 0.185 1.502 -2.968; C 1.724 -1.352 1.995; N 1.263 -0.045 1.587; C 1.156 0.860 2.699; H 1.788 -2.020 1.135; H 2.727 -1.281 2.437; H 1.072 -1.825 2.748; H 0.939 1.875 2.364; H 0.385 0.575 3.434; H 2.112 0.896 3.237; O -1.298 1.773 0.953; H -0.603 2.224 0.055; H -1.173 2.168 1.815"}}, "rates": {"method": "Transition-state theory for this one path, with no tunnelling or recrossing, for a free precursor molecule in 100 Pa of the co-reactant. It's capped where the step or its reverse would outrun the collisions of hard spheres 5 Å across. Where the two bind by over about 90 kJ/mol, most of the precursor can be held as their complex, and reacts more slowly than this. It's the forward rate alone, in the high-pressure limit, so a small molecule at a reactor's pressure can be far slower, and a surface far faster. The rates aren't checked against measurements, and an error of 10 kJ/mol changes one 8-fold at 300 °C. The methods share their entropies, whose error can be tenfold too, and isn't in the spread.", "200 °C": {"log10_of_the_rate_per_s": {"ωB97M-V": 1.7, "PBE0-D3(BJ)": 2.3, "r²SCAN-D4": 3.4, "ωB97M(2)": 1.5, "CCSD(T)": 1.3}, "spread_across_methods_in_powers_of_ten": 2.1, "in_ωB97M-V": {"set_by": "the saddle", "ΔH_kJ_per_mol": 0, "log10_of_the_prefactor_of_exp(−ΔH/RT)_per_s": 1.7}}, "300 °C": {"log10_of_the_rate_per_s": {"ωB97M-V": 1.8, "PBE0-D3(BJ)": 2.3, "r²SCAN-D4": 3.2, "ωB97M(2)": 1.6, "CCSD(T)": 1.5}, "spread_across_methods_in_powers_of_ten": 1.7, "in_ωB97M-V": {"set_by": "the saddle", "ΔH_kJ_per_mol": 1, "log10_of_the_prefactor_of_exp(−ΔH/RT)_per_s": 1.9}}, "400 °C": {"log10_of_the_rate_per_s": {"ωB97M-V": 1.9, "PBE0-D3(BJ)": 2.3, "r²SCAN-D4": 3.1, "ωB97M(2)": 1.8, "CCSD(T)": 1.6}, "spread_across_methods_in_powers_of_ten": 1.5, "in_ωB97M-V": {"set_by": "the saddle", "ΔH_kJ_per_mol": 2, "log10_of_the_prefactor_of_exp(−ΔH/RT)_per_s": 2.0}}}, "species": [{"species": "SnMe(NMe2)3", "name": "tris(dimethylamido)(methyl)tin", "formula": "C7H21N3Sn", "spin": "singlet", "starts_relaxed": {"by the learned potential": 32, "by DFT, until clearly higher": 2}, "in_PBE0-D3(BJ)": {"bonds_to_the_centre": [{"ligand": "Me", "count": 1, "distances_Å": {"Sn–C": 2.135}, "bond_order": 0.85, "relaxed_force_constant_N_per_m": 215, "ligand's_intrinsic_charge_e": -0.27}, {"ligand": "NMe2", "count": 3, "distances_Å": {"Sn–N": 2.029}, "bond_order": 0.77, "relaxed_force_constant_N_per_m": 253, "ligand's_intrinsic_charge_e": -0.39}], "angles_degrees": {"C–Sn–N": [109, 120], "N–Sn–N": [101, 117]}, "centre's_charge_e": {"intrinsic": 1.41, "Bader": 2.02}, "dipole_moment_D": 1.13, "highest_filled_level_eV": -5.62, "orbital_gap_eV": 5.24, "zero_point_energy_kJ_per_mol": 736.8, "entropy_at_298_K_J_per_mol_K": 565, "strongest_harmonic_infrared_bands_[cm⁻¹,km/mol]": [[990, 306], [1238, 157], [2946, 544], [2953, 164], [3001, 378]], "atoms_Å": "Sn 0.000 0.000 0.000; C -2.044 -0.617 -0.021; H -2.443 -0.595 -1.034; H -2.629 0.054 0.607; H -2.119 -1.631 0.369; C 2.523 -1.122 -1.170; N 1.104 -1.344 -1.045; C 0.540 -1.993 -2.200; H 2.790 -0.503 -2.042; H 2.913 -0.628 -0.277; H 3.054 -2.077 -1.278; H -0.533 -2.155 -2.071; H 1.001 -2.978 -2.351; H 0.683 -1.425 -3.134; C 1.402 2.573 -0.637; N 0.108 1.942 -0.578; C -0.800 2.444 -1.576; H 2.062 2.165 0.132; H 1.312 3.653 -0.457; H 1.902 2.448 -1.611; H -1.774 1.954 -1.500; H -0.969 3.521 -1.437; H -0.436 2.307 -2.608; C 1.440 -1.167 2.366; N 1.013 0.060 1.745; C 0.744 1.111 2.692; H 1.615 -1.938 1.613; H 2.381 -1.015 2.912; H 0.708 -1.561 3.091; H 0.408 2.013 2.178; H -0.025 0.837 3.434; H 1.653 1.365 3.254"}}, {"species": "H2O", "name": "water", "formula": "H2O", "smiles": "O", "spin": "singlet"}, {"species": "SnMe(NMe2)2(OH)", "name": "bis(dimethylamido)(hydroxo)(methyl)tin", "formula": "C5H16N2OSn", "spin": "singlet", "starts_relaxed": {"by the learned potential": 32, "by DFT, until clearly higher": 3}, "in_PBE0-D3(BJ)": {"bonds_to_the_centre": [{"ligand": "Me", "count": 1, "distances_Å": {"Sn–C": 2.126}, "bond_order": 0.85, "relaxed_force_constant_N_per_m": 222, "ligand's_intrinsic_charge_e": -0.26}, {"ligand": "NMe2", "count": 2, "distances_Å": {"Sn–N": 2.015}, "bond_order": 0.8, "relaxed_force_constant_N_per_m": 269, "ligand's_intrinsic_charge_e": -0.37}, {"ligand": "OH", "count": 1, "distances_Å": {"Sn–O": 1.979}, "bond_order": 0.7, "relaxed_force_constant_N_per_m": 301, "ligand's_intrinsic_charge_e": -0.51}], "angles_degrees": {"C–Sn–N": [111, 122], "C–Sn–O": [104], "N–Sn–N": [102], "N–Sn–O": [103, 115]}, "centre's_charge_e": {"intrinsic": 1.51, "Bader": 2.09}, "dipole_moment_D": 1.34, "highest_filled_level_eV": -5.94, "orbital_gap_eV": 5.43, "zero_point_energy_kJ_per_mol": 557.8, "entropy_at_298_K_J_per_mol_K": 516, "strongest_harmonic_infrared_bands_[cm⁻¹,km/mol]": [[991, 177], [1237, 139], [2950, 279], [2960, 190], [3008, 222]], "atoms_Å": "Sn 0.000 0.000 0.000; C -0.817 -1.300 -1.470; H -1.761 -0.892 -1.826; H -0.123 -1.373 -2.306; H -0.981 -2.290 -1.048; C -2.452 -0.384 1.703; N -1.039 -0.109 1.723; C -0.641 0.710 2.841; H -2.716 -1.013 0.850; H -3.070 0.526 1.651; H -2.751 -0.926 2.610; H -0.868 0.202 3.789; H 0.434 0.897 2.816; H -1.155 1.683 2.865; C 2.985 0.156 -0.260; N 1.908 -0.181 0.637; C 2.250 -1.238 1.556; H 3.332 -0.701 -0.861; H 2.680 0.948 -0.947; H 3.852 0.524 0.304; H 2.558 -2.168 1.051; H 1.403 -1.472 2.205; H 3.085 -0.930 2.199; O -0.017 1.779 -0.866; H 0.360 2.466 -0.315"}}, {"species": "HNMe2", "name": "dimethylamine", "formula": "C2H7N", "smiles": "CNC", "spin": "singlet"}], "run_times": ["search over shapes, conformers and spins, with the learned potential OrbMol-v2, 4 runs (3 to 32 atoms): 13 to 372 s each on 4 vCPUs (AMD EPYC).", "PBE0-D3(BJ) relaxations and vibrations, in the DFT code (32 atoms): 274 s on 16 vCPUs (AMD EPYC).", "single points in four functionals, with PBE0's charges and bond orders, in the DFT code, 2 runs (32 to 35 atoms): 111 to 114 s each on 16 vCPUs (AMD EPYC).", "PBE0-D3(BJ) relaxations and vibrations, in the DFT code, 2 runs (3 to 10 atoms): 7 to 17 s each on 4 vCPUs (AMD EPYC).", "single points in four functionals, with PBE0's charges and bond orders, in the DFT code, 2 runs (3 to 10 atoms): 13 to 28 s each on 4 vCPUs (AMD EPYC).", "PBE0-D3(BJ) relaxations and vibrations, in the DFT code (25 atoms): 327 s on 8 vCPUs (AMD EPYC).", "single points in four functionals, with PBE0's charges and bond orders, in the DFT code (25 atoms): 116 s on 8 vCPUs (AMD EPYC).", "PBE0 single points without and with spin–orbit coupling, in the DFT code, 2 runs (25 to 32 atoms): 11 to 19 s each on 8 vCPUs (AMD EPYC).", "CCSD(T) in a triple-zeta basis, and MP2 in a quadruple-zeta one, in the DFT code, 3 runs (25 to 35 atoms): 25 to 98 s each on one H200.", "PBE0 single points without and with spin–orbit coupling, in the DFT code, 2 runs (3 to 10 atoms): 3 to 4 s each on 4 vCPUs (AMD EPYC).", "CCSD(T) in a triple-zeta basis, and MP2 in a quadruple-zeta one, in the DFT code (3 atoms): 3 s on 4 vCPUs (AMD EPYC).", "CCSD(T) in a triple-zeta basis, and MP2 in a quadruple-zeta one, in the DFT code (10 atoms): 11 s on 8 vCPUs (AMD EPYC).", "search for the saddle point, with the learned potential OrbMol-v2 (35 atoms): 1,342 s on 4 vCPUs (AMD EPYC).", "PBE0-D3(BJ) saddle search and vibrations, in the DFT code (35 atoms): 165 s on 16 vCPUs (AMD EPYC).", "PBE0 single points without and with spin–orbit coupling, in the DFT code (35 atoms): 10 s on 16 vCPUs (AMD EPYC)."]}